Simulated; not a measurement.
{"material": "amorphous Si₆₇N₁₇H₁₆ at 2.361 g/cm³", "family": "covalent amorphous films", "design": {"base": "Si", "second": "N", "second_percent": 17, "third": "H", "third_percent": 16, "fourth": null, "fourth_percent": 0, "packing": 98}, "nominal_atomic_percent": {"H": 16.0, "N": 17.0, "Si": 67.0}, "method": "One cell of this glass, which learned potentials quenched from the melt and DFT then relaxed. One cell's values scatter about the glass's. Springs hindered gas molecules from forming while it was hot, and where there is Si they also hinder any O from bonding to C or H. The density is an input. So fast a quench leaves far more dangling bonds than a real film has, and the composition may really crystallise or unmix. VASP then calculated the cells in r²SCAN+rVV10 at one k-point, without spin. A cell counts as relaxed if no force is over 0.15 eV/Å. A learned potential proposes how the ions follow a strain or a field, and directions in which it slides are pinned. That can leave one cell's modulus a fifth too high. The moduli are Voigt's averages, an upper bound. Neighbours are counted within 0.4 Å of the sum of their covalent radii but not across four-membered rings, and their means are over the atoms other than hydrogen. The mean bond length averages each kind of bond's median, and leaves out bonds to hydrogen. The formation energy is from the elements' crystals and molecules, whose runs had their own cutoff and k-meshes, with no correction. The electrons' responses are plain r²SCAN's. The spectrum is of independent electrons on a finer mesh, with the empty bands raised by HSE06's shift. The index is at 633 nm, from ε∞ in a finite field, with that spectrum's dispersion. A defect's absorption can pull a cell's index below √ε∞.", "check_against_measurements": {"summary": "Against measurements on deposited films, at their measured densities, this method's mean error, and its root-mean-square error in a change, were: Young's modulus 15% high and 31% (9 cases, and 4 with no value); index 31% high and 76% (10 cases, and 7 with no value); dielectric constant κ 4% low and 23% (13 cases, and 1 with no value). Over amorphous materials of all sorts, they were 1% high and 2% for 50 bond lengths, and 1% high and 13% for 53 coordination numbers. The index did no better than predicting no change. No formation energy or thermal conductivity was compared.", "properties": {"Young's modulus": {"bar": "missed, with an error in a change of 31%, against a bar of 22% and 143% for predicting no change", "least_change_taken_as_resolved": "37%"}, "dielectric constant κ": {"bar": "missed, with an error in a change of 23%, against a bar of 15% and 40% for predicting no change", "least_change_taken_as_resolved": "27%"}, "mean bond length": {"bar": "missed, with an error in a change of 2.7% among films, against a bar of 2% and 22% for predicting no change", "least_change_taken_as_resolved": "4%"}, "mean coordination number": {"bar": "missed, with an error in a change of 13% (15% among films), against a bar of 10% and 69% for predicting no change", "least_change_taken_as_resolved": "17%"}}, "failed": {"refractive index": "an error in a change of 76%, against a bar of 3.5% and 18% for predicting no change"}}, "atoms_in_the_cell": {"H": 18, "N": 20, "Si": 77}, "density_g_per_cm3": 2.361, "youngs_modulus_gpa": 118.397, "mean_coordination": 3.794, "mean_bond_length_angstrom": 2.154, "formation_energy_ev_per_atom": -0.132, "pressure_gpa": 1.312, "static_dielectric_constant": 13.555, "refractive_index": 3.682, "bulk_modulus_gpa": 80.726, "shear_modulus_gpa": 47.149, "electronic_dielectric_constant": 10.583, "hse06_gap_between_levels_at_gamma_ev": 0.941, "failures": [], "structure_from_the_learned_potential": {"cubic_cell_side_angstrom": 12.006, "positions_angstrom": {"H": [[0.294, 5.991, 6.455], [3.42, 7.581, 8.479], [11.292, 8.046, 8.763], [0.939, 10.227, 1.047], [1.792, 7.631, 7.334], [4.124, 7.236, 4.137], [9.336, 11.432, 4.212], [0.181, 8.79, 6.873], [1.522, 5.179, 9.813], [5.411, 3.224, 5.643], [6.147, 10.096, 10.908], [4.026, 8.199, 10.676], [5.125, 10.9, 6.474], [1.341, 8.753, 9.699], [4.868, 10.498, 2.648], [10.914, 11.794, 4.011], [5.49, 10.898, 8.491], [2.97, 6.1, 9.033]], "N": [[3.666, 10.007, 0.459], [11.651, 11.002, 9.147], [0.766, 10.203, 4.743], [8.082, 7.559, 3.411], [8.014, 8.108, 6.188], [5.478, 8.161, 1.997], [7.551, 10.19, 2.63], [7.32, 5.324, 6.938], [2.637, 9.146, 2.815], [3.744, 6.618, 8.602], [5.303, 7.158, 6.446], [10.51, 8.529, 4.866], [1.952, 9.519, 9.99], [2.02, 7.978, 0.391], [11.968, 8.238, 2.32], [2.915, 5.707, 6.064], [6.002, 9.035, 4.575], [1.259, 7.61, 4.728], [9.437, 5.925, 5.203], [3.406, 9.254, 5.505]], "Si": [[12.006, 3.507, 7.803], [1.527, 6.747, 6.185], [3.965, 3.295, 1.915], [1.367, 8.953, 1.653], [3.51, 0.991, 2.178], [6.87, 8.044, 9.12], [4.007, 2.684, 5.567], [6.789, 8.691, 3.067], [6.891, 1.115, 10.171], [11.723, 7.611, 3.917], [6.705, 10.148, 8.083], [9.297, 2.228, 3.628], [7.163, 4.657, 10.15], [6.962, 7.029, 7.031], [8.637, 4.757, 1.158], [10.553, 5.655, 3.879], [11.015, 1.504, 7.11], [0.959, 1.149, 5.869], [9.249, 3.604, 9.761], [8.52, 11.645, 7.986], [10.314, 4.996, 8.266], [8.698, 7.886, 10.576], [6.039, 2.036, 8.149], [11.61, 6.334, 11.597], [3.028, 2.468, 9.898], [11.212, 3.505, 3.704], [1.159, 3.719, 9.809], [2.073, 9.1, 4.441], [4.221, 3.464, 11.641], [0.153, 0.696, 0.056], [6.404, 2.921, 11.435], [0.738, 3.412, 5.534], [0.089, 3.004, 11.809], [7.444, 1.179, 6.56], [10.318, 4.392, 11.694], [5.235, 6.478, 9.798], [7.905, 11.083, 4.111], [2.709, 4.476, 4.809], [4.181, 9.377, 2.005], [10.724, 11.472, 10.611], [6.277, 11.418, 11.597], [6.524, 0.928, 4.429], [6.124, 4.474, 7.922], [8.073, 11.006, 1.179], [7.491, 6.284, 11.852], [4.321, 5.873, 7.034], [4.033, 11.708, 0.249], [0.757, 3.174, 2.052], [4.224, 0.64, 4.364], [8.924, 4.828, 6.432], [7.143, 9.608, 5.798], [3.768, 10.917, 5.905], [9.407, 0.992, 1.527], [5.612, 6.493, 1.366], [7.734, 2.626, 1.274], [11.495, 9.615, 5.859], [2.291, 4.857, 2.457], [9.239, 2.475, 5.95], [10.645, 6.95, 9.552], [2.926, 8.965, 11.32], [4.102, 5.753, 11.702], [1.889, 6.243, 0.393], [1.181, 0.839, 2.19], [5.407, 4.743, 3.131], [2.358, 11.985, 7.356], [9.021, 7.583, 4.937], [10.712, 7.953, 1.097], [1.409, 11.041, 9.324], [9.141, 6.695, 2.305], [7.063, 3.005, 3.416], [3.772, 1.815, 7.772], [9.586, 9.702, 11.846], [4.695, 8.123, 5.149], [0.386, 11.798, 4.12], [2.276, 0.519, 10.889], [10.772, 11.218, 7.595], [9.167, 1.132, 9.759]]}}, "structure_relaxed_by_dft": {"cubic_cell_side_angstrom": 12.006, "positions_angstrom": {"H": [[0.321, 6.089, 6.61], [3.455, 7.42, 8.6], [11.262, 8.047, 8.705], [0.909, 10.269, 1.084], [1.93, 7.712, 7.369], [4.107, 7.198, 4.18], [9.336, 11.401, 4.326], [0.25, 8.813, 6.88], [1.481, 5.213, 9.762], [5.407, 3.237, 5.643], [6.144, 10.065, 10.876], [3.988, 8.224, 10.668], [5.131, 10.951, 6.485], [1.255, 8.789, 9.762], [4.855, 10.529, 2.661], [10.922, 11.757, 3.868], [5.457, 10.824, 8.501], [3.08, 5.906, 9.111]], "N": [[3.633, 10.037, 0.471], [11.648, 11.021, 9.137], [0.778, 10.205, 4.725], [8.12, 7.579, 3.392], [8.039, 8.09, 6.185], [5.494, 8.177, 2.002], [7.56, 10.208, 2.656], [7.33, 5.281, 6.854], [2.637, 9.143, 2.815], [3.834, 6.471, 8.696], [5.308, 7.152, 6.495], [10.561, 8.494, 4.884], [1.889, 9.55, 10.025], [1.993, 8.004, 0.39], [11.978, 8.221, 2.33], [2.924, 5.705, 6.12], [6.026, 8.988, 4.592], [1.295, 7.606, 4.764], [9.453, 5.918, 5.157], [3.439, 9.279, 5.497]], "Si": [[11.989, 3.486, 7.793], [1.572, 6.8, 6.259], [4.005, 3.364, 1.968], [1.356, 8.983, 1.663], [3.531, 1.047, 2.164], [6.892, 8.019, 9.117], [3.991, 2.706, 5.544], [6.809, 8.698, 3.075], [6.859, 1.102, 10.187], [11.77, 7.569, 3.932], [6.699, 10.115, 8.089], [9.307, 2.242, 3.582], [6.979, 4.635, 10.067], [6.987, 7.0, 7.016], [8.555, 4.772, 1.139], [10.568, 5.645, 3.833], [10.999, 1.49, 7.1], [0.919, 1.157, 5.817], [9.156, 3.668, 9.719], [8.51, 11.638, 8.01], [10.297, 4.996, 8.233], [8.704, 7.87, 10.571], [6.012, 1.934, 8.13], [11.58, 6.34, 11.58], [3.036, 2.52, 9.896], [11.219, 3.502, 3.667], [1.145, 3.747, 9.797], [2.093, 9.103, 4.449], [4.198, 3.479, 11.675], [0.178, 0.704, 0.021], [6.366, 2.907, 11.461], [0.745, 3.428, 5.521], [11.993, 3.0, 11.758], [7.472, 1.168, 6.552], [10.23, 4.418, 11.673], [5.288, 6.501, 9.966], [7.904, 11.093, 4.141], [2.69, 4.513, 4.817], [4.179, 9.393, 2.009], [10.727, 11.49, 10.611], [6.276, 11.377, 11.595], [6.541, 0.945, 4.418], [6.132, 4.355, 7.773], [8.067, 11.02, 1.187], [7.441, 6.253, 11.799], [4.352, 5.838, 7.063], [4.05, 11.735, 0.231], [0.725, 3.177, 1.984], [4.239, 0.654, 4.34], [8.956, 4.817, 6.373], [7.154, 9.587, 5.805], [3.788, 10.946, 5.889], [9.457, 0.985, 1.5], [5.616, 6.485, 1.409], [7.736, 2.603, 1.272], [11.526, 9.608, 5.858], [2.256, 4.848, 2.456], [9.264, 2.457, 5.906], [10.646, 6.946, 9.514], [2.901, 8.997, 11.321], [4.057, 5.762, 11.787], [1.845, 6.266, 0.416], [1.202, 0.855, 2.147], [5.479, 4.782, 3.209], [2.33, 12.005, 7.32], [9.049, 7.584, 4.924], [10.71, 7.956, 1.102], [1.406, 11.065, 9.309], [9.145, 6.687, 2.276], [7.09, 3.026, 3.4], [3.73, 1.852, 7.748], [9.578, 9.705, 11.859], [4.701, 8.104, 5.173], [0.387, 11.794, 4.065], [2.316, 0.551, 10.858], [10.759, 11.211, 7.586], [9.132, 1.154, 9.772]]}}, "run_times": ["melt and quenches on learned NEPs in LAMMPS, and an anneal on PET-MAD-S 1.6, 6 runs (115 atoms): 2,696 to 3,820 s each on 4 vCPUs (Intel Xeon).", "r²SCAN+rVV10 relaxation in VASP, 6 runs (115 atoms): 423 to 1,524 s each on 16 vCPUs (AMD EPYC, Intel Xeon).", "r²SCAN response to a field in VASP, 4 runs (115 atoms): 1,030 to 2,487 s each on 16 vCPUs (AMD EPYC, Intel Xeon).", "r²SCAN+rVV10 force constants in VASP, 4 runs (115 atoms): 523 to 986 s each on 16 vCPUs (AMD EPYC, Intel Xeon).", "r²SCAN+rVV10 elastic constants in VASP, 6 runs (115 atoms): 994 to 1,706 s each on 16 vCPUs (AMD EPYC, Intel Xeon).", "HSE06 levels in VASP, 4 runs (115 atoms): 110 to 127 s each on 16 vCPUs (AMD EPYC, Intel Xeon).", "r²SCAN optical spectrum in VASP, 4 runs (115 atoms): 499 to 1,121 s each on 16 vCPUs (AMD EPYC, Intel Xeon)."]}